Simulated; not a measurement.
{"formula": "Ba4BiI3", "space_group": "P2/c", "property": "plasma frequency and Fermi velocity", "method": {"name": "r²SCAN+rVV10", "program": "The DFT code and BoltzTraP2 26.3.1", "known_error": "In our tests on 28 metals, its plasma frequencies missed the measured ones by 13% in the median and were mostly too high, most of all in the magnets Fe and FeSn, at 1.7 and 2.6 times the measured."}, "notes": ["BoltzTraP2 interpolated the bands from 13540 irreducible k-points. The sums over the Fermi surface are at 300 K, without spin–orbit coupling. The plasma frequency is Drude's, unscreened. All electrons are taken to have one mean free path λ, which isn't calculated. Correlations that make electrons heavier are left out."], "structure": {"cell": {"a": 8.543, "b": 9.916, "c": 8.65, "beta": 109.52}, "sites": [["Ba", "4g", 0.2372, 0.1181, 0.4995], ["Ba", "4g", 0.2442, 0.3727, 0.9942], ["Bi", "2e", 0, 0.8696, 0.25], ["I", "2e", 0, 0.3742, 0.25], ["I", "2f", 0.5, 0.1278, 0.25], ["I", "2f", 0.5, 0.6259, 0.25]], "relaxed_in": "r²SCAN+rVV10", "starting_structure": "a calculated one from the Alexandria database"}, "values": {"plasma_frequency_eV": 3.03, "rms_fermi_velocity_1e5_m_per_s": 5.68, "resistivity_times_mean_free_path_1e-16_ohm_m2": 31.7, "lowest_plasma_frequency_eV": 2.67, "highest_plasma_frequency_eV": 3.28, "resistivity_times_mean_free_path_along_best_axis_1e-16_ohm_m2": 27.8, "resistivity_times_mean_free_path_along_worst_axis_1e-16_ohm_m2": 39.2}, "ground_state": {"method": "r²SCAN+rVV10", "program": "dft", "energy_above_hull_meV_per_atom": 4, "magnetic_order": "none"}, "notes_on_the_results": {"notes": ["The plasma frequency is 3.28 eV at 7° from a, 3.11 at 7° from the normal to the ab plane and 2.67 along b, with a root mean square of 3.03. On their own k-mesh, these sums have 0.47 states per eV and atom at the Fermi level.", "The resistivity times λ is 27.8 × 10⁻¹⁶ Ω m² at 5° from a, 30.1 at 5° from the normal to the ab plane and 39.2 along b, with a harmonic mean of 31.7."]}, "run_times": {"this_property": ["r²SCAN+rVV10 single point with band energies, 19 runs (16 atoms, 72 k-points): from 25 s (bands at 40 k-points) to 14 min (bands at 2,373 k-points) on 16 vCPUs, summing to 79 min.", "BoltzTraP2, band interpolation and Boltzmann transport, 5 runs (16 atoms): from 2 s (6 bands, 40 irreducible k-points) to 10 s (7 bands, 1,832 irreducible k-points) on 4 vCPUs, summing to 20 s.", "BoltzTraP2, band interpolation and Boltzmann transport, 2 runs (16 atoms, 7 bands): 52 s (4,746 irreducible k-points) and 8.5 min (13,540 irreducible k-points) on 32 vCPUs (AMD EPYC).", "Together these used 26 vCPU-hours."]}}